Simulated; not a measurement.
{"formula": "La5Rh2Ag2", "space_group": "Cmce", "property": "Bader charges", "method": {"name": "r²SCAN, with Bader's analysis of the density", "program": "our DFT code", "known_error": "In our tests on over 100 crystals, our DFT code's and VASP's mean charges of an element differed by 0.01 e in the median, and by about 0.3 e at most, in perchlorates, where our DFT code's match a calculation with all the electrons."}, "notes": ["Sites are numbered by element in the order of the structure's list, and are given only where an element's atoms differ by 0.05 e or more.", "A Bader charge is not an oxidation state: in a salt it's usually smaller, and in an alloy it also counts how the atoms share the space.", "Our own script averages the atoms' charges, and gives any maximum of the density on a bond between two like atoms of a non-metal or metalloid to those atoms.", "Electrons between the atoms, as in an electride, count as an atom's unless the density has a maximum there."], "structure": {"cell": {"a": 16.053, "b": 7.812, "c": 7.94}, "sites": [["La", "4a", 0, 0, 0], ["La", "16g", 0.125, 0.172, 0.3277], ["Rh", "8f", 0, 0.1371, 0.6338], ["Ag", "8d", 0.2135, 0, 0]], "relaxed_in": "r²SCAN", "starting_structure": "a calculated one from the Alexandria database"}, "values": {"mean_charges_e": {"La": 1.21, "Rh": -1.7, "Ag": -1.32}, "charges_of_unlike_sites_e": {"La1": 1.0, "La2": 1.26}, "mean_basin_volumes_Å3": {"La": 24.8, "Rh": 27.8, "Ag": 34.7}}, "ground_state": {"method": "r²SCAN", "program": "our DFT code", "energy_above_hull_meV_per_atom": 48, "magnetic_order": "none"}, "run_times": {"this_property": ["Our DFT code, r²SCAN single point with Bader charges (18 atoms, 200 k-points): 26 s on 16 vCPUs (AMD EPYC)."]}}